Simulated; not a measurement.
{"formula": "SrCu2Al9", "space_group": "I4_1/amd", "property": "orbital make-up of the electronic states", "method": {"name": "r²SCAN, with Löwdin's projections of the states", "program": "our DFT code", "known_error": "In our tests on 61 crystals, our DFT code and VASP agreed within 0.05 eV on a centre and 1 point on a share nine times in ten, but another choice of orbitals often changes a share by 10 to 60% of itself, and typically moves a centre by 0.1 eV, or by 0.3 for an early metal's d and 0.7 for a metal's p."}, "notes": ["Our DFT code projects the states on free atoms' orbitals, made orthogonal by Löwdin's method, and our own script averages over energy, so counts and shares are approximate.", "A shell's centre is the mean energy of the middle 80% of its filled states, over all its element's atoms, and its marks are the means around their 10% and 90% points. Its count includes its share of the bonds, so a formally empty shell has one too.", "Energies are from the Fermi level, and states are counted down to −12 eV, or −17 for Al 3p. A shell may have gaps between its marks, so its centre is a mean and needn't be a level. Weight in a distant band can pull a mark far out, and the centre too.", "Densities of states are of both spins, and are converged to about 5%, except beside narrow peaks and in dips. Those at the Fermi level are averaged over about 0.1 eV, so beside a steep edge they take in its tail.", "The rest of the states lies in shells that aren't named, such as most elements' outer s, or in no orbital, as between the atoms. Most metals' empty p shells aren't projected on, so their neighbours' counts and shares take in part of that weight.", "The empty d shell of Sr is projected on for the shares, and not for the counts.", "The d shell of Sr is wide enough to take in part of the neighbours' states, so its weight at the Fermi level can be too high."], "values": {"filled_shells": {"Cu 3d": {"electrons_per_atom": 9.7, "centre_eV": -4.27, "lower_mark_eV": -5.1, "upper_mark_eV": -3.2}, "Al 3p": {"electrons_per_atom": 2.3, "centre_eV": -4.18, "lower_mark_eV": -8.5, "upper_mark_eV": -0.9}}, "states_at_the_fermi_level_per_eV_per_atom": 0.36, "mean_states_per_eV_per_atom_in_ranges_from_the_fermi_level": {"−1.5 to 0 eV": 0.32, "−0.3 to 0 eV": 0.34, "0 to 0.3 eV": 0.39, "0 to 1.5 eV": 0.42}, "shares_at_the_fermi_level_percent": {"Al 3p": 51, "Sr 4d": 8, "Cu 3d": 5, "the rest": 36}, "states_at_the_fermi_level_per_eV_per_atom_of_its_element": {"Sr 4d": 0.37, "Cu 3d": 0.098, "Al 3p": 0.24}}, "structure": {"origin_choice": 2, "cell": {"a": 10.731, "c": 7.132}, "sites": [["Sr", "4a", 0, 0.75, 0.125], ["Cu", "8d", 0, 0, 0.5], ["Al", "4b", 0, 0.25, 0.375], ["Al", "32i", 0.1238, 0.0491, 0.1868]], "relaxed_in": "r²SCAN", "starting_structure": "a calculated one from the Alexandria database"}, "ground_state": {"method": "r²SCAN", "program": "our DFT code", "energy_above_hull_meV_per_atom": 58, "magnetic_order": "none"}, "notes_on_the_results": {"notes": ["Within 1.5 eV of the Fermi level the density of states, per eV and atom and averaged over about 0.1 eV, is highest (0.47) at +0.45 eV. Within 1.5 eV of the Fermi level it is lowest (0.28) at the lower end of that range."]}, "run_times": {"this_property": ["Our DFT code, r²SCAN single point with density of states, 2 runs (24 atoms, 6×6×6 k-mesh, 11×11×11 k-mesh for the density of states): 44 s each on 16 vCPUs (AMD EPYC).", "Of these, the runs added for the analysis of the shells (methods run: r²SCAN) used 12 vCPU-minutes.", "Of these, the runs added for the analysis of the Fermi level (methods run: r²SCAN) used 12 vCPU-minutes.", "A calculation may also rest on runs that weren't added for it."]}}